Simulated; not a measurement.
{"formula": "AgNi(SO4)2", "space_group": "R-3", "property": "surface energy and band edges", "of": {"face": "(1 0 -1 7)", "termination": "half a plane of O, with half a plane of Ag at 0.39 Å, half a plane of O at 0.81 Å and O at 0.92 Å beneath it as cut"}, "method": {"name": "r²SCAN on a slab", "program": "dft"}, "notes": ["The cut isn't flat, but goes round some atoms.", "The cut breaks 18.0 Ag–O (2.69 to 3.07 Å) and 3.6 Ni–O (1.91 Å) bonds per nm², for the two new faces together.", "The slab is bare and stoichiometric. A learned potential (PET-OMat) chose its cut and starting positions, from which r²SCAN relaxed it, with its middle held.", "The remaining notes are on the crystal's structure and ground state.", "r²SCAN can choose the wrong magnetic order, or give one to a crystal that really has none."], "caution": "Some of these results are doubtful; see the notes after them.", "values": {"surface_energy_J_per_m2": null, "ionisation_energy_eV": null, "electron_affinity_eV": null}, "structure": {"cell": {"a": 4.632, "c": 22.037}, "sites": [["Ag", "3a", 0, 0, 0], ["Ni", "3b", 0, 0, 0.5], ["S", "6c", 0, 0, 0.2423], ["O", "6c", 0, 0, 0.3087], ["O", "18f", 0.0176, 0.3126, 0.2205]], "relaxed_in": "r²SCAN", "starting_structure": "a calculated one from the Alexandria database", "slab": {"atoms": 192, "thickness_A": 19.6, "surface_cell": {"a": 9.3, "b": 12.11, "gamma": 98.7}}}, "ground_state": {"method": "r²SCAN", "program": "dft", "energy_above_hull_meV_per_atom": 56, "magnetic_order": "antiferromagnetic"}, "notes_on_the_results": {"notes": ["More than 3.5 Å below the face, neighbouring atoms move 0.6 Å against each other as the slab relaxes, so it may no longer be a piece of this crystal. So its figures are unreliable, and none is given as a value.", "In r²SCAN+U (U = 2.4 eV on Ni) the crystal has a gap of 0.43 eV. Here it's relaxed and cut without the U, which our slabs keep only for closed shells, or for magnets with a clear gap. The slab's d or f electrons may still have settled in other orbitals than the crystal's, which isn't checked directly.", "The remaining notes are on the crystal's structure and ground state.", "The crystal lies 56 meV per atom above another structure of this formula, one from our own calculations in space group P-1.", "A distortion to a lower symmetry strains the crystal by up to 2.7% and shifts atoms by up to 0.06 Å, which is averaged out in the structure that is given.", "Without a U, the gap in r²SCAN of a compound with moments on an open d shell can be several times too narrow."], "on_the_method": {"known_error": "None applies, since it gives no value."}}, "run_times": {"this_property": ["The learned potential PET-OMat, first guess at the structure, which DFT may not use (24 atoms): 12 s on 4 vCPUs (AMD EPYC).", "The learned potential PET-OMat, screening and relaxations of candidate slabs, 5 runs: from 11 s (at most 96 atoms) to 9.7 min (at most 96 atoms, 8 faces) on 16 vCPUs, summing to 26 min.", "r²SCAN relaxation in a fixed cell, 7 runs (spin-polarised, cell with vacuum): from 1.8 min (72 atoms, 15 k-points, 8 steps) to 22 min (120 atoms, 12 k-points, 7 steps) on 16 vCPUs, summing to 65 min.", "r²SCAN relaxation in a fixed cell (192 atoms, 12 k-points, spin-polarised, cell with vacuum, 18 steps): 35 min on 32 vCPUs (Intel Xeon).", "r²SCAN single point, 10 runs (spin-polarised): from 30 s (24 atoms, 168 k-points) to 18 min (120 atoms, 30 k-points, cell with vacuum) on 16 vCPUs, summing to 48 min.", "r²SCAN single point (192 atoms, 30 k-points, spin-polarised, cell with vacuum): 35 min on 32 vCPUs (Intel Xeon).", "r²SCAN single point with band energies, 4 runs (spin-polarised): from 11 s (24 atoms, 30 k-points, bands at 1 k-point) to 18 min (72 atoms, 84 k-points, bands at 29 k-points, cell with vacuum) on 16 vCPUs (Intel Xeon), summing to 29 min.", "r²SCAN single point with band energies (192 atoms, 30 k-points, bands at 14 k-points, spin-polarised, cell with vacuum): 33 min on 32 vCPUs (Intel Xeon).", "HSE06 single point with band energies (24 atoms, 30 k-points, bands at 3 k-points, spin-polarised): 68 s on 16 vCPUs (Intel Xeon).", "HSE06 single point, 2 runs (48 atoms, spin-polarised, cell with vacuum): 5.3 min (8 k-points) and 9.3 min (15 k-points) on 16 vCPUs (Intel Xeon).", "Together these used 104 vCPU-hours.", "These runs were for 3 cuts of its faces together."]}}